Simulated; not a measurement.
{"formula": "CaAl4S7", "space_group": "Pmn2_1", "property": "band gap under pressure", "method": {"name": "r²SCAN, from cells of slightly less and more volume with the shape and atoms relaxed, at 0 K", "program": "dft", "known_error": "In our tests of r²SCAN on nine mostly stiff crystals without moments, the gap's dE/d ln V was on average 1.0 eV from the measured one and its dE/dP 7 meV per GPa, though a soft crystal's error per GPa can be many times that."}, "notes": ["The remaining notes are on the crystal's structure and ground state.", "The gap in r²SCAN is typically 20 to 30% too narrow, by our tests."], "caution": "Some of these results are doubtful; see the notes after them.", "structure": {"cell": {"a": 15.141, "b": 6.278, "c": 5.874}, "sites": [["Ca", "2a", 0, 0.0209, 0], ["Al", "4b", 0.1206, 0.6591, 0.4576], ["Al", "4b", 0.2449, 0.179, 0.4715], ["S", "2a", 0, 0.8483, 0.5534], ["S", "4b", 0.1178, 0.3222, 0.5705], ["S", "4b", 0.1235, 0.6953, 0.0758], ["S", "4b", 0.2535, 0.1712, 0.0809]], "relaxed_in": "r²SCAN", "starting_structure": "a guess, made by putting other elements into a known structure and scaling its cell"}, "values": {"gap_slope_with_pressure_meV_per_GPa": null, "gap_slope_with_log_volume_eV": null, "least_direct_gap_slope_with_log_volume_eV": null, "hydrostatic_bulk_modulus_GPa": 23.5}, "ground_state": {"method": "r²SCAN", "program": "dft", "energy_above_hull_meV_per_atom": 67, "band_gap_eV": 3.85, "magnetic_order": "none"}, "notes_on_the_results": {"notes": ["With 2% less and more volume (steps of 0.02 in ln V), and the shape and atoms relaxed, the pressure changes by +0.50 and −0.44 GPa, which is a bulk modulus of 23.5 GPa. Each 1% of volume changes a by 0.38%, b by 0.29% and c by 0.33%.", "The r²SCAN gap changes by −51 meV when squeezed and by +26 meV when stretched. Those make no single slope. The squeezed side alone gives a dE/d ln V of 2.57 eV and the stretched side 1.31, and neither counts as a result.", "The least direct gap changes by −53 meV when squeezed and by +28 meV when stretched. Those make no single slope. The squeezed side alone gives a dE/d ln V of 2.64 eV and the stretched side 1.39, and neither counts as a result.", "Its elastic constants didn't settle whether the structure is mechanically stable, and these results are for it with its symmetry kept.", "The remaining notes are on the crystal's structure and ground state.", "The crystal's relaxation moved far from the starting structure.", "Another structure of this formula, one built by analogy with a form of BaAl₄S₇, in space group Pmn2_1 too but with its atoms arranged differently, lies 15 meV per atom below the crystal."]}, "run_times": {"this_property": ["r²SCAN relaxation in a fixed cell, 6 runs (24 atoms, 80 k-points): from 23 s (4 steps) to 38 s (5 steps) on 16 vCPUs, summing to 3.0 min.", "r²SCAN single point with band energies, 3 runs (24 atoms, 18 k-points): from 11 s (bands at 27 k-points) to 15 s (bands at 45 k-points) on 16 vCPUs (AMD EPYC), summing to 38 s.", "Together these used 58 vCPU-minutes."]}}